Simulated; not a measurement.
{"formula": "BeS", "space_group": "F-43m", "property": "point defect", "of": {"defect": "P on S's site"}, "method": {"name": "HSE06 supercell at one k-point, with the atoms held where r²SCAN left them after a search in PBEsol, and corrected for its size", "program": "VASP 6.6.1, with our DFT code for the band gap and the permittivities, and pydefect 0.10.1 for the correction", "known_error": "Only two deep acceptors' levels were checked, which were 0.06 and 0.13 eV deeper than measured; it binds localised holes less deeply than our study in r²SCAN, by up to 2 eV in the widest gaps."}, "notes": ["Charges from +1 to −1 were calculated, in a supercell of 54 atoms whose images lie 10.3 Å apart. There, at one mean-value k-point, away from Γ, VASP relaxed eight defect structures with PBEsol, and then, with r²SCAN, the best at each charge that the defect held. A relaxation stops, often at its first step in the second functional, once it is predicted to gain under 4 meV more in the first or 8 meV in the second, and that gain is counted. One that runs out of steps may have up to 50 meV left. The size correction (after Kumagai and Oba) uses a static permittivity of 7.1.", "Only the nearest neighbours are listed, so longer bonds may be left out.", "The remaining notes are on the crystal's structure and ground state.", "The gap in r²SCAN is typically 20 to 30% too narrow, by our tests."], "caution": "Some of these results are doubtful; see the notes after them.", "structure": {"cell": {"a": 4.869}, "sites": [["Be", "4a", 0, 0, 0], ["S", "4c", 0.25, 0.25, 0.25]], "relaxed_in": "r²SCAN", "starting_structure": "a measured one from the Crystallography Open Database"}, "values": {"host_band_gap_eV": 4.09, "stable_charges": [1, 0, -1], "transition_levels": [{"charges": "+1/0", "above_valence_band_eV": 0.44, "below_conduction_band_eV": 3.65}, {"charges": "0/-1", "above_valence_band_eV": 1.39, "below_conduction_band_eV": 2.7}]}, "ground_state": {"method": "r²SCAN", "program": "our DFT code", "energy_above_hull_meV_per_atom": 0, "magnetic_order": "none"}, "notes_on_the_results": {"notes": ["VASP then ran HSE06 on four of the defect's structures and on the perfect cell, with the atoms held. Those are the states that were stable in r²SCAN or might become so, and the hybrid hasn't tested any other charge. The valence-band top is the perfect cell's highest level, moved by r²SCAN's step from its k-point to the true top, and the gap of 4.1 eV is HSE06's by our DFT code.", "As the Fermi level rises through the gap, the defect's charge goes from +1 to 0, then −1. (+1/0) lies 0.44 eV above the valence-band top and 3.65 eV below the conduction-band bottom. (0/−1) lies 1.39 eV above the valence-band top and 2.70 eV below the conduction-band bottom.", "Counting from the valence-band top, the study from r²SCAN's energies, in the same gap, has (+1/0) unsettled at 0.27 eV; (0/−1) at 1.71 eV. That study's energy at a charge of 0 isn't plain r²SCAN's, whose self-interaction tends to spread a carrier. The trapped hole's energy is taken from its orbital, as calculated in the same structure without that carrier.", "At a charge of −1, it has 4 Be at 2.08 Å, where S had 4 Be at 2.11 Å. At a charge of 0, with one unpaired electron and 42% of the atoms' spin on one P, it has 4 Be at 2.10 to 2.23 Å, where S had 4 Be at 2.11 Å. At a charge of +1, it has 3 Be at 2.11 Å, where S had 4 Be at 2.11 Å, and lies 0.3 Å off the site.", "With self-interaction taken out, the study in r²SCAN traps a hole 1.71 eV from the valence-band top, at a charge of 0. Methods can differ by half an eV or more on such a carrier, even on one structure.", "HSE06 often makes so wide a gap too narrow, by a few tenths of an eV or, in the widest, by over 2 eV, so levels may lie further from one edge or both than is given, and one just inside the true gap may be missed."]}, "run_times": {"this_property": ["Our DFT code, r²SCAN single point (2 atoms, 7×7×7 k-mesh): 1 s on 4 vCPUs (Intel Xeon).", "Our DFT code, HSE06 single point with band energies (2 atoms, 6×6×6 k-mesh, bands at 2 k-points): 3 s on 16 vCPUs (AMD EPYC).", "Our DFT code, r²SCAN single point with band energies (2 atoms, 9×9×9 k-mesh, bands at 4 k-points): 2 s on 4 vCPUs (AMD EPYC).", "Our DFT code, r²SCAN DFPT Γ-point phonons, permittivity and Born charges with their ground state (2 atoms, 7×7×7 k-mesh, 8×8×8 k-mesh for the field's response in a reduced basis): 19 s on 4 vCPUs (AMD EPYC).", "pydefect, finite-size charge corrections, 14 runs: 2 to 4 s each on 4 vCPUs (AMD EPYC), summing to 38 s.", "Its runs, timed or not, include those on the perfect crystal, and the semilocal search for the defect's structures."]}}